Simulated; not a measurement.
{"formula": "AgZnScCl6", "space_group": "P-31c", "property": "Bader charges", "method": {"name": "r²SCAN, with Bader's analysis of the density", "program": "our DFT code", "known_error": "In our tests on over 100 crystals, our DFT code's and VASP's mean charges of an element differed by 0.01 e in the median, and by about 0.3 e at most, in perchlorates, where our DFT code's match a calculation with all the electrons."}, "notes": ["A Bader charge is not an oxidation state: in a salt it's usually smaller, and in an alloy it also counts how the atoms share the space.", "Our own script averages the atoms' charges, and gives any maximum of the density on a bond between two like atoms of a non-metal or metalloid to those atoms.", "The remaining notes are on the crystal's structure and ground state.", "r²SCAN puts Cu's and Ag's filled d levels too high, so such a compound's gap is typically 1 to 2 eV too narrow, and can close."], "structure": {"cell": {"a": 6.338, "c": 11.999}, "sites": [["Ag", "2b", 0, 0, 0], ["Zn", "2c", "1/3", "2/3", 0.25], ["Sc", "2d", "2/3", "1/3", 0.25], ["Cl", "12i", 0.0038, 0.3586, 0.1329]], "relaxed_in": "r²SCAN", "starting_structure": "a calculated one from the Alexandria database"}, "values": {"mean_charges_e": {"Ag": 0.68, "Zn": 1.24, "Sc": 2.02, "Cl": -0.66}, "mean_basin_volumes_Å3": {"Ag": 20.0, "Zn": 10.3, "Sc": 9.6, "Cl": 28.1}}, "ground_state": {"method": "r²SCAN", "program": "our DFT code", "energy_above_hull_meV_per_atom": 23, "magnetic_order": "none"}, "run_times": {"this_property": ["Our DFT code, r²SCAN single point with Bader charges (18 atoms, 144 k-points): 58 s on 4 vCPUs (Intel Xeon)."]}}